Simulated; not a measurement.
{"formula": "Ag2CdSnSe3S", "space_group": "Cm", "property": "surface energy and band edges", "of": {"face": "(1 1 -2)", "terminations": ["half a plane of Ag, with S at 0.50 Å beneath it as cut", "half a plane of Ag, with Se at 0.42 Å beneath it as cut"]}, "method": {"name": "r²SCAN+rVV10 on a slab", "program": "dft"}, "notes": ["The cut leaves half of one plane on each side, and a face that ends in a whole plane can have very different values.", "The cut breaks 3.9 Ag–Se (2.63 to 2.65 Å), 2.4 Ag–S (2.49 Å), 1.6 Cd–Se (2.66 Å) and 1.6 Sn–Se (2.55 Å) bonds per nm², for the two new faces together.", "The slab's two sides differ, so its energy and stress are their means, and any pair of numbers is in the order of the terminations.", "The slab is bare and stoichiometric. A learned potential (PET-OMat) chose its cut.", "The values leave out spin–orbit coupling.", "The remaining notes are on the crystal's structure and ground state.", "r²SCAN+rVV10 puts Cu's and Ag's filled d levels too high, so such a compound's gap is typically 0.6 to 1.1 eV too narrow, and can close."], "caution": "Some of these results are doubtful; see the notes after them.", "values": {"mean_surface_energy_J_per_m2": null, "ionisation_energy_eV": null, "electron_affinity_eV": null}, "structure": {"cell": {"a": 8.29, "b": 8.4, "c": 7.368, "beta": 123.9}, "sites": [["Ag", "4b", 0, 0.2329, 0], ["Cd", "2a", 0.4971, 0, 0.4806], ["Sn", "2a", 1.0028, 0, 0.4867], ["Se", "2a", 0.6324, 0, 0.2278], ["Se", "4b", 0.1202, 0.2434, 0.7351], ["S", "2a", 0.1245, 0, 0.253]], "relaxed_in": "r²SCAN+rVV10", "starting_structure": "a calculated one from the Open Quantum Materials Database", "slab": {"atoms": 96, "thickness_A": 20.1, "surface_cell": {"a": 11.15, "b": 11.8, "gamma": 104.9}}}, "ground_state": {"method": "r²SCAN+rVV10", "program": "dft", "energy_above_hull_meV_per_atom": 18, "magnetic_order": "none"}, "notes_on_the_results": {"notes": ["As cut, the slab seems to have an electric field inside, from a polar cut or from charge that passes between its sides, and it wasn't relaxed. Another termination of this face needn't have one. Such a field tilts a slab's levels, and makes its energy depend on its thickness. So its figures are unreliable, and none is given as a value."], "on_the_method": {"known_error": "None applies, since it gives no value."}}, "run_times": {"this_property": ["The learned potential PET-OMat, first guess at the structure, which DFT may not use (8 atoms): 7 s on 4 vCPUs (AMD EPYC).", "The learned potential PET-OMat, screening and relaxations of candidate slabs, 4 runs (at most 128 atoms): from 49 s (1 face) to 2.3 min (13 faces) on 16 vCPUs, summing to 5.5 min.", "r²SCAN+rVV10 single point, 18 runs: from 17 s (32 atoms, 6 k-points, cell with vacuum) to 8.5 min (96 atoms, 25 k-points, cell with vacuum) on 16 vCPUs (AMD EPYC), summing to 39 min.", "r²SCAN+rVV10 single point, 4 runs (8 atoms): from 33 s (144 k-points) to 72 s (165 k-points) on 4 vCPUs, summing to 3.0 min.", "r²SCAN+rVV10 relaxation in a fixed cell, 5 runs (cell with vacuum): from 38 s (32 atoms, 8 k-points, 6 steps) to 2.0 min (48 atoms, 8 k-points, 6 steps) on 16 vCPUs (AMD EPYC), summing to 6.0 min.", "r²SCAN+rVV10 single point with band energies, 2 runs (48 atoms, 15 k-points, bands at 22 k-points, cell with vacuum): 2.5 to 2.6 min each on 16 vCPUs (AMD EPYC).", "r²SCAN+rVV10 single point with band energies, 2 runs (8 atoms, bands at 1 k-point): 29 s (75 k-points) and 38 s (100 k-points) on 4 vCPUs (Intel Xeon).", "HSE06 single point with band energies, 2 runs (8 atoms, 75 k-points): 35 s (bands at 5 k-points) and 36 s (bands at 1 k-point) on 16 vCPUs.", "HSE06 single point, 3 runs: from 51 s (8 atoms, 75 k-points) to 26 min (32 atoms, 6 k-points, cell with vacuum) on 16 vCPUs (AMD EPYC), summing to 45 min.", "Together these used 28 vCPU-hours.", "These runs were for 6 cuts of its faces together."]}}